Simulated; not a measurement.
{"formula": "TeOF2", "space_group": "Pnna", "property": "relaxed structure and formation energy", "method": {"name": "r²SCAN+rVV10", "program": "our DFT code", "known_error": "On crystals of molecules or chains in our tests, it missed measured formation enthalpies by 0.07 eV per atom and volumes by 3% on average; but in 131 F-rich crystals, r²SCAN+rVV10, mostly without a U, made every volume smaller than the measured one, by 6% on average. Its competing phases and elements may have used any of our builds. Put on one zero, their energies agreed within 0.13 meV per atom in nine of ten, but about one magnetic run in fifty ended in another state."}, "notes": ["The values with spin–orbit coupling rest on a further run, with no atom moved. All the others leave it out. In our tests on six compounds, our DFT code and VASP differed by 0.01 eV per atom on average in the coupling's effect on the formation energy.", "The hull is built from a list of measured and predicted phases of these elements, in the same method. Most of those were relaxed by a learned potential and then loosely by DFT, which in a few left the potential's cell as it was.", "The gap of a halide in r²SCAN+rVV10 is typically 25 to 35% too narrow, by our tests."], "structure": {"cell": {"a": 7.319, "b": 4.738, "c": 7.868}, "sites": [["Te", "4c", 0.25, 0, 0.0821], ["O", "4d", 0.1476, 0.25, 0.25], ["F", "8e", -0.0201, 0.2308, 0.9092]], "relaxed_in": "r²SCAN+rVV10", "before_relaxation": {"source": "a calculated one from the Alexandria database", "space_group": "Pnna", "cell": {"a": 6.87, "b": 4.933, "c": 8.768}, "sites": [["Te", "4c", 0.25, 0, 0.0989], ["O", "4d", 0.1424, 0.25, 0.25], ["F", "8e", 0.0055, 0.2138, 0.9005]]}}, "values": {"formation_energy_eV_per_atom": -1.751, "energy_above_hull_meV_per_atom": 115, "cohesive_energy_eV_per_atom": 3.53, "band_gap_eV": 3.55, "gap_is_direct": true, "least_direct_gap_eV": 3.55, "density_g_per_cm3": 4.42, "volume_Å3_per_atom": 17.05, "magnetic_order": "none", "formation_energy_with_spin_orbit_eV_per_atom": -1.735, "band_gap_with_spin_orbit_eV": 3.47, "least_direct_gap_with_spin_orbit_eV": 3.47, "dimensions_of_bonding": 1, "is_polar": false, "nearest_neighbours_Å": {"Te–O": 1.93, "Te–F": 2.01}, "neighbours": {"Te": "2 O at 1.93 Å and 2 F at 2.01 Å", "O": "2 Te at 1.93 Å (134° apart)", "F": "1 Te at 2.01 Å"}, "lowest_mixture_of_other_formulas": [{"formula": "Te2O3F2", "space_group": "P-1", "share_of_atoms": 0.583, "formation_energy_eV_per_atom": -1.567, "structure_is_from": "the Materials Project"}, {"formula": "TeF4", "space_group": "P2_12_12_1", "share_of_atoms": 0.417, "formation_energy_eV_per_atom": -2.272, "structure_is_from": "the Materials Project"}], "energy_above_that_mixture_meV_per_atom": 109}, "measured": ["Measured on TeOF2 (P21): volume 15.07 Å³/atom (diffraction)."], "notes_on_the_results": {"notes": ["DFT reaches this structure both by itself and after a learned potential has taken the relaxation's first steps. No distortion of lower symmetry was looked for, except any that an order of spins or orbitals brings, so the crystal may be unstable against one.", "Through its 2 O and 2 F, Te shares corners with 2 Te (Te–O–Te 134°).", "The strongest bonds, judged by their lengths, form chains, and the shortest contact between those is F–F at 2.63 Å.", "The formation energy is relative to trigonal Te, O₂ molecules and F₂ molecules.", "The crystal lies 115 meV per atom above another structure of this formula, a measured one (COD 1521091) in space group P2_1. That structure has a formation energy of −1.866 eV per atom and 14.6 Å³ per atom, and is listed with 16 atoms in its primitive cell. On its own mesh of k-points, that structure's gap is 4.8 eV in r²SCAN+rVV10.", "No moments survive from a start with parallel spins.", "The band gap is direct, at Γ."]}, "run_times": {"relaxation_and_ground_state": ["The learned potential PET-MAD, first guess at the structure, which DFT may not use (16 atoms): 21 s on 4 vCPUs (AMD EPYC).", "Our DFT code, r²SCAN+rVV10 single point, 3 runs (16 atoms): from 7 s (24 k-points) to 17 s (54 k-points, spin-polarised) on 4 vCPUs (Intel Xeon), summing to 37 s.", "Our DFT code, r²SCAN+rVV10 relaxation, 2 runs (16 atoms): 9 s (54 k-points, 9 steps) and 11 s (144 k-points, 2 steps) on 16 vCPUs.", "Our DFT code, r²SCAN+rVV10 relaxation, 2 runs (16 atoms, 24 k-points): 13 s (5 steps) and 14 s (8 steps) on 4 vCPUs (Intel Xeon).", "Our DFT code, r²SCAN+rVV10 single point with band energies (16 atoms, 54 k-points, bands at 68 k-points): 8 s on 16 vCPUs (Intel Xeon).", "Our DFT code, r²SCAN+rVV10 single point with band energies (16 atoms, 54 k-points, bands at 4 k-points): 8 s on 4 vCPUs (AMD EPYC).", "Our DFT code, r²SCAN+rVV10+SOC single point with band energies (16 atoms, 24 k-points, bands at 11 k-points): 6 s on 16 vCPUs (Intel Xeon).", "Together these used 15 vCPU-minutes."]}}